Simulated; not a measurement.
{"formula": "Co3GaAl3", "space_group": "R-3m", "property": "dilute substitutional solute", "of": {"solute": "Hf"}, "method": {"name": "r²SCAN supercell, relaxed in a fixed cell and corrected for its strain", "program": "dft", "known_error": "In pure non-magnetic metals, plain r²SCAN missed 22 measured heats of solution by 0.13 eV on average and up to 0.5, 32 changes of volume by 0.6 Å³ and up to 3.8, with transition metals' the worst, and 18 bindings with a vacancy by 0.07 eV and up to 0.2, and all three heats at saturation were 0.3 to 0.7 eV too high; no compound was checked; no magnet was checked in this functional."}, "notes": ["One atom of Hf took the place of one of Ga or Al or Co in an antiferromagnetic supercell of 56 atoms that repeats every 9.8 Å, and the atoms were relaxed in the fixed cell. Each of five unlike sites was calculated.", "The remaining notes are on the crystal's structure and ground state.", "r²SCAN puts the magnetic metals Cr, Fe and Co too low in energy beside many of their compounds, so one that has been made can seem unstable, most of all where that element is among its competing phases.", "r²SCAN can give a metal moments that are too large, or that the real one lacks, and can choose the wrong order."], "caution": "Some of these results are doubtful; see the notes after them.", "values": {"heat_of_solution_from_its_element_eV": null, "heat_of_solution_at_saturation_eV": null, "change_of_volume_Å3_per_solute_atom": null}, "structure": {"cell": {"a": 7.969, "c": 4.896}, "sites": [["Co", "9d", 0.5, 0, 0.5], ["Ga", "3a", 0, 0, 0], ["Al", "9e", 0.5, 0, 0]], "relaxed_in": "r²SCAN", "starting_structure": "a calculated one from the Alexandria database"}, "ground_state": {"method": "r²SCAN", "program": "dft", "energy_above_hull_meV_per_atom": 111, "magnetic_order": "antiferromagnetic", "kind_of_order_is_decided_in_this_method": false}, "notes_on_the_results": {"notes": ["With the Hf on Co, a check fails. It changes the moments of atoms over 5.6 Å away by up to 0.6 μB, so the supercell has left the crystal's magnetic state. So the numbers below are only as calculated, and none counts as a value.", "Its heat of solution on Ga is 0.21 eV, counted from hcp Hf (space group P6_3/mmc). By these energies the host lies above a mixture of other phases, and so can't grow in equilibrium. The conditions that those would set stand in for its growth, and of them the one that favours the solute most is taken, with a chemical potential, counted from the element at 0 K, of 0.00 eV for Ga, in equilibrium with elemental Ga. The heat would be 0.29 eV on Al, 0.30 eV on Al, 0.69 eV on Co and 0.87 eV on Co, in the growth that favours each. So those differences needn't be site preferences. The Hf prefers the site of Ga to that of Al by 0.17 eV where the host is grown poorest in Ga or Co, and the site of Ga to that of Al by 0.08 eV where it is poorest in Al. At saturation the heat on Ga is 1.86 eV, with chemical potentials, counted from the elements at 0 K, of −1.65 eV for Hf and 0.00 eV for Ga, in equilibrium with elemental Ga and solid HfGa₃ from the Materials Project. The higher the heat at saturation, the less dissolves. The host lies 111 meV per atom above its competing phases of other formulas, and is taken as level with them for the chemical potentials, which is a convention: setting them by the host and some of those phases could move a heat by many times that much.", "With the Hf on Ga, relaxing moves the nearest atoms: 6 Co by 0.05 Å outwards; 6 Al by 0.05 Å outwards. The Hf stays on the site, and as nearest neighbours has 6 Co at 2.49 Å and 6 Al at 2.85 to 2.89 Å. By the cell's stress and the host's bulk modulus, each atom of Hf would swell the crystal by 8.7 Å³, or 68% of a mean atom's volume. For the fixed cell's strain, 0.03 eV has been taken off its energy there. For a large misfit, larger cells changed the heats by up to 0.2 eV in our three tests, and may change them by more. The Hf has next to no moment.", "On Al the Hf would change the volume by +8.8 Å³, and has 6 Co at 2.49 Å, 2 Ga at 2.83 Å and 4 Al at 2.90 Å. On Al it would change the volume by +8.8 Å³, and has 6 Co at 2.49 Å, 4 Al at 2.86 to 2.90 Å and 2 Ga at 2.87 Å. On Co it would change the volume by +9.4 Å³, ends 0.90 Å off the site, and has 2 Ga at 2.59 to 2.91 Å, 6 Al at 2.63 to 2.94 Å and 4 Co at 3.00 to 3.05 Å.", "No site between the atoms was calculated. Each cell was relaxed again after the Hf had been pushed 0.3 Å off its place, so that no symmetry could hold it. That lowered the cell's energy by 0.75 eV for the lone Hf on Co and 0.60 eV for the lone Hf on Co, and the results above are for those forms. A lower form may still have been missed. Zero-point motion and the entropy of vibrations are left out.", "The remaining notes are on the crystal's structure and ground state.", "The magnetic order is undecided, since the lowest states are too close to rank with confidence.", "In its magnetic order, a distortion strains the crystal by up to 1.2%, which is averaged out in the structure that is given."]}, "run_times": {"this_property": ["Choice of a supercell: 2 s on 16 vCPUs (AMD EPYC).", "r²SCAN single point, 10 runs (spin-polarised): from 41 s (14 atoms, 768 k-points) to 24 min (56 atoms, 192 k-points) on 16 vCPUs, summing to 81 min.", "r²SCAN relaxation in a fixed cell, 17 runs (56 atoms, 3×3×3 k-mesh, spin-polarised): from 53 s (4 steps) to 14 min (9 steps) on 16 vCPUs, summing to 72 min.", "Together these used 41 vCPU-hours.", "Its runs, timed or not, include those on the perfect crystal, but not any shared ones behind its elements' energies and its competing phases."]}}